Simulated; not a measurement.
{"formula": "C16H11AgF2N3O2P", "space_group": "P-1", "property": "relaxed structure and formation energy", "method": {"name": "r²SCAN+rVV10", "program": "dft", "known_error": "On molecular and organic crystals with hydrogen in our tests, none with a Hubbard U, it put 14 formation energies 0.1 eV per atom below their measured enthalpies, and made volumes 5% too small, on average. Its competing phases and elements may have used any of our builds. Put on one zero, their energies agreed within 0.13 meV per atom in nine of ten, but about one magnetic run in fifty ended in another state."}, "notes": ["The hull is built from a list of measured and predicted phases of these elements, in the same method. Most of those were relaxed by a learned potential and then loosely by DFT, which in a few left the potential's cell as it was.", "In our tests the cohesive energies of 22 transition metals missed by 0.4 eV per atom on average, and a compound carries its elements' errors in proportion.", "The formation energy leaves out zero-point energy, which matters with so much hydrogen.", "An organic compound can lie far above the hull and still keep, since its bonds change only over high barriers.", "The groups are judged by their atoms' distances, and leave out bonds to metals.", "A label such as C1 counts that element's sites, in the structure's order.", "Our list of phases has no other structure of this formula, so none was compared.", "r²SCAN+rVV10 puts Cu's and Ag's filled d levels too high, so such a compound's gap is typically 0.6 to 1.1 eV too narrow, and can close."], "caution": "Some of these results are doubtful; see the notes after them.", "values": {"formation_energy_eV_per_atom": -0.211, "energy_above_hull_meV_per_atom": 346, "cohesive_energy_eV_per_atom": 5.15, "band_gap_eV": 1.56, "gap_is_direct": true, "least_direct_gap_eV": 1.56, "density_g_per_cm3": 1.9, "volume_Å3_per_atom": 11.05, "magnetic_order": "none", "covalent_groups_of_non_metals_per_formula_unit": {"C14H8N2": 1, "C2H3N": 1, "PO2F2": 1}, "dimensions_of_bonding": 1, "is_polar": false, "nearest_neighbours_Å": {"C–H": 1.08, "C–N": 1.15, "C–C": 1.22, "P–O": 1.47, "P–F": 1.58, "Ag–N": 2.16}, "neighbours": {"Ag": "2 N at 2.16 and 2.17 Å (168° apart), 2 O at 2.61 and 2.64 Å and 1 Ag at 3.03 Å [AgN₂O₂, with angles of 88 to 168°]", "C1, C2, C10 and C12": "1 H at 1.08 to 1.09 Å, 1 N at 1.34 Å and 1 C at 1.38 Å (N–C–C 123°)", "C3, C4, C13 and C15": "1 H at 1.08 Å and 2 C at 1.38 to 1.40 Å (C–C–C 119°)", "C5 and C16": "3 C at 1.40 to 1.41 Å", "C6 and C14": "2 C (1 at 1.22 and 1 at 1.40 to 1.41 Å) (177 to 178° apart)", "C7": "1 N at 1.15 Å and 1 C at 1.44 Å (N–C–C 180°)", "C8 and C11": "2 C at 1.22 to 1.34 Å (179° apart)", "C9": "3 H at 1.09 Å and 1 C at 1.44 Å", "P": "2 O at 1.47 and 1.48 Å and 2 F at 1.58 Å", "O1": "1 P at 1.48 Å and 2 Ag at 2.61 and 2.64 Å", "O2": "1 P at 1.47 Å", "N1 and N3": "2 C at 1.34 Å (118° apart) and 1 Ag at 2.16 to 2.17 Å", "N2": "1 C at 1.15 Å", "H1, H2, H3, H4, H5, H6, H7, H8, H9, H10 and H11": "1 C at 1.08 to 1.09 Å", "F1 and F2": "1 P at 1.58 Å"}, "lowest_mixture_of_other_formulas": [{"formula": "C", "share_of_atoms": 0.443}, {"formula": "(NH4)2PO3F", "space_group": "P2_1/c", "share_of_atoms": 0.278, "formation_energy_eV_per_atom": -1.196}, {"formula": "NH4F", "space_group": "P-43m", "share_of_atoms": 0.222, "formation_energy_eV_per_atom": -0.962, "structure_is_from": "our own calculations"}, {"formula": "Ag", "share_of_atoms": 0.025}, {"formula": "PN2H", "space_group": "P2_12_12_1", "share_of_atoms": 0.018, "formation_energy_eV_per_atom": -0.521, "structure_is_from": "the Materials Project"}, {"formula": "AgP2", "space_group": "P2_1/c", "share_of_atoms": 0.007, "formation_energy_eV_per_atom": -0.041, "structure_is_from": "the Materials Project"}, {"formula": "CH4", "space_group": "I-43m", "share_of_atoms": 0.006, "formation_energy_eV_per_atom": -0.258, "structure_is_from": "the Materials Project"}], "energy_above_that_mixture_meV_per_atom": 346}, "structure": {"cell": {"a": 6.984, "b": 8.06, "c": 15.071, "alpha": 101.1, "beta": 88.68, "gamma": 107.06}, "sites": [["Ag", "2i", 0.1359, 0.4323, 0.0512], ["C", "2i", 0.0062, 0.5873, 0.2383], ["C", "2i", 0.0459, 0.7142, 0.7824], ["C", "2i", 0.0737, 0.407, 0.6768], ["C", "2i", 0.1265, 0.7209, 0.6981], ["C", "2i", 0.1427, 0.5641, 0.6433], ["C", "2i", 0.2236, 0.5654, 0.557], ["C", "2i", 0.2587, 0.0431, 0.4921], ["C", "2i", 0.2926, 0.5705, 0.4822], ["C", "2i", 0.279, 0.056, 0.3979], ["C", "2i", 0.3087, 0.2671, 0.8756], ["C", "2i", 0.366, 0.5761, 0.3994], ["C", "2i", 0.4009, 0.572, 0.9014], ["C", "2i", 0.3982, 0.2579, 0.7928], ["C", "2i", 0.4309, 0.5836, 0.3241], ["C", "2i", 0.494, 0.5759, 0.8197], ["C", "2i", 0.4891, 0.4154, 0.7622], ["P", "2i", 0.2551, 0.9471, 0.1023], ["O", "2i", 0.1845, 0.765, 0.0486], ["O", "2i", 0.1997, 0.9962, 0.1966], ["N", "2i", 0.0192, 0.4365, 0.1856], ["N", "2i", 0.2411, 0.0326, 0.5673], ["N", "2i", 0.3063, 0.4205, 0.9287], ["H", "2i", 0.0285, 0.8326, 0.8255], ["H", "2i", 0.0618, 0.7072, 0.2112], ["H", "2i", 0.0846, 0.2831, 0.6372], ["H", "2i", 0.1736, 0.8442, 0.6739], ["H", "2i", 0.1334, 0.039, 0.3668], ["H", "2i", 0.2349, 0.1481, 0.9008], ["H", "2i", 0.379, 0.1853, 0.3915], ["H", "2i", 0.3409, -0.0463, 0.3617], ["H", "2i", 0.3956, 0.6924, 0.9465], ["H", "2i", 0.3932, 0.1311, 0.7513], ["H", "2i", 0.4334, 0.2994, 0.2007], ["F", "2i", 0.2051, 0.0755, 0.0454], ["F", "2i", 0.4902, 1.0159, 0.0972]], "relaxed_in": "r²SCAN+rVV10", "before_relaxation": {"source": "a measured one from the Crystallography Open Database", "space_group": "P-1", "cell": {"a": 7.493, "b": 8.285, "c": 14.723, "alpha": 101.91, "beta": 90.11, "gamma": 107.69}, "sites": [["Ag", "2i", 0.1527, 0.4393, 0.0477], ["C", "2i", 0.0141, 0.5875, 0.2363], ["C", "2i", 0.0254, 0.7049, 0.7853], ["C", "2i", 0.0662, 0.4088, 0.6792], ["C", "2i", 0.1064, 0.7126, 0.7018], ["C", "2i", 0.1282, 0.5619, 0.6471], ["C", "2i", 0.2126, 0.5657, 0.5598], ["C", "2i", 0.2531, 0.0448, 0.4951], ["C", "2i", 0.2823, 0.5694, 0.4869], ["C", "2i", 0.2893, 0.0785, 0.4024], ["C", "2i", 0.3217, 0.2803, 0.8713], ["C", "2i", 0.3603, 0.5747, 0.4031], ["C", "2i", 0.3966, 0.5773, 0.896], ["C", "2i", 0.4073, 0.2703, 0.788], ["C", "2i", 0.4277, 0.578, 0.3294], ["C", "2i", 0.4856, 0.5795, 0.8142], ["C", "2i", 0.4897, 0.4237, 0.7577], ["P", "2i", 0.2357, 0.9376, 0.0953], ["O", "2i", 0.1668, 0.7588, 0.0418], ["O", "2i", 0.175, 0.9904, 0.1877], ["N", "2i", 0.0335, 0.4417, 0.1832], ["N", "2i", 0.2256, 0.0212, 0.5661], ["N", "2i", 0.3138, 0.4297, 0.9242], ["H", "2i", 0.011, 0.8058, 0.8214], ["H", "2i", 0.0565, 0.6901, 0.2153], ["H", "2i", 0.0785, 0.306, 0.6444], ["H", "2i", 0.146, 0.8169, 0.6822], ["H", "2i", 0.176, 0.0264, 0.3627], ["H", "2i", 0.2671, 0.1782, 0.8914], ["H", "2i", 0.3314, 0.2014, 0.4063], ["H", "2i", 0.3844, 0.0297, 0.3774], ["H", "2i", 0.3939, 0.682, 0.933], ["H", "2i", 0.4099, 0.164, 0.753], ["H", "2i", 0.4576, 0.316, 0.2032], ["F", "2i", 0.2105, 0.0632, 0.0355], ["F", "2i", 0.4525, 0.9944, 0.1018]]}}, "measured": ["Measured at an unlisted temperature: a = 7.493 Å, b = 8.285 Å, c = 14.723 Å, α = 101.91°, β = 90.11° and γ = 107.69° (Blake et al., Journal of the Chemical Society, Dalton Transactions, 2000; COD 7702449). The relaxed volume is 6.4% smaller. In the measured cell, the relaxed fractional coordinates put the farthest atom 0.61 Å from its measured place. One C atom's nearest N in the measured crystal lies at 1.11 Å, and in the relaxed one those two lie 1.15 Å apart. One P atom's 2 nearest F in the measured crystal lie at a mean of 1.55 Å, and in the relaxed one the same atoms lie at a mean of 1.58 Å. Either the calculation or the measurement may be at fault, since published coordinates are often much less sure than the cell."], "notes_on_the_results": {"notes": ["DFT reaches this structure both by itself and after a learned potential has taken the relaxation's first steps. No distortion of lower symmetry was looked for, except any that an order of spins or orbitals brings, so the crystal may be unstable against one.", "Its volume ends 6% smaller and its cell's a ends 7% shorter than in the measured structure from which it began. The calculation leaves out thermal and zero-point expansion.", "Through its 2 O and 2 N, Ag shares an edge with 1 Ag, and corners with 2 P. Through its 2 O and 2 F, P shares corners with 2 Ag. That count leaves out C.", "The strongest bonds, judged by their lengths, form chains and separate C₂H₃N groups, and the shortest contact between those is H–F at 2.35 Å. That joins two of one kind of part, and not parts of different kinds. Between atoms other than H it is F–F at 2.89 Å.", "The formation energy is relative to fcc Ag, graphite, black P (measured enthalpies usually start from red P or else from white P, which lies higher), O₂ molecules, N₂ molecules, H₂ molecules and F₂ molecules.", "The NH₄F in the mixture lies 11 meV per atom below a measured form, which is in space group P6_3mc (COD 2107259).", "No moments survive from a start with parallel spins.", "The band gap is direct, at the zone-boundary point k = (0.5, −0.5, 0.5). The conduction bands are as low at the zone-boundary point k = (0.5, 0, −0.5), to within 0.01 eV. Here k is in the reciprocal axes of the conventional cell."]}, "run_times": {"relaxation_and_ground_state": ["The learned potential PET-MAD, first guess at the structure, which DFT may not use (72 atoms): 65 s on 4 vCPUs (AMD EPYC).", "r²SCAN+rVV10 single point, 2 runs (72 atoms, spin-polarised): 19 s (12 k-points) and 26 s (18 k-points) on 16 vCPUs (AMD EPYC).", "r²SCAN+rVV10 relaxation, 5 runs (72 atoms): from 15 s (12 k-points, 2 steps) to 74 s (12 k-points, 21 steps) on 16 vCPUs (AMD EPYC), summing to 3.5 min.", "r²SCAN+rVV10 single point with band energies, 3 runs (72 atoms, 18 k-points): from 28 s (bands at 38 k-points) to 30 s (bands at 30 k-points) on 16 vCPUs (AMD EPYC), summing to 87 s.", "Together these used 95 vCPU-minutes."]}}